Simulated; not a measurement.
{"formula": "MnIr3", "space_group": "Pm-3m", "property": "Bader charges", "method": {"name": "r²SCAN, with Bader's analysis of the density", "program": "our DFT code", "known_error": "In our tests on over 100 crystals, our DFT code's and VASP's mean charges of an element differed by 0.01 e in the median, and by about 0.3 e at most, in perchlorates, where our DFT code's match a calculation with all the electrons."}, "notes": ["A Bader charge is not an oxidation state: in a salt it's usually smaller, and in an alloy it also counts how the atoms share the space.", "Our own script averages the atoms' charges, and gives any maximum of the density on a bond between two like atoms of a non-metal or metalloid to those atoms.", "Electrons between the atoms, as in an electride, count as an atom's unless the density has a maximum there.", "The values leave out spin–orbit coupling.", "The remaining notes are on the crystal's structure and ground state.", "r²SCAN can give a metal moments that are too large, or that the real one lacks, and can choose the wrong order."], "caution": "The crystal's structure or ground state is in some doubt; see the notes after the results.", "values": {"mean_charges_e": {"Mn": 1.03, "Ir": -0.34}, "mean_basin_volumes_Å3": {"Mn": 8.9, "Ir": 15.6}}, "structure": {"cell": {"a": 3.819}, "sites": [["Mn", "1a", 0, 0, 0], ["Ir", "3c", 0, 0.5, 0.5]], "relaxed_in": "r²SCAN", "starting_structure": "a calculated one from the Open Quantum Materials Database"}, "ground_state": {"method": "r²SCAN", "program": "our DFT code", "energy_above_hull_meV_per_atom": 29, "magnetic_order": "antiferromagnetic"}, "notes_on_the_results": {"notes": ["The remaining notes are on the crystal's structure and ground state.", "Another structure of this formula, one built by analogy with a form of FeIr₃, in space group I4/mmm, lies 13 meV per atom below the crystal.", "In its magnetic order, a distortion strains the crystal by up to 0.6%, which is averaged out in the structure that is given."]}, "run_times": {"this_property": ["Our DFT code, r²SCAN single point with Bader charges (8 atoms, 810 k-points, spin-polarised): 40 s on 4 vCPUs (AMD EPYC)."]}}